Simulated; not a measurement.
{"formula": "Sr4Fe3IrO12", "space_group": "P4/m", "property": "magnetic ordering temperature, exchange couplings and magnons", "method": {"name": "r²SCAN linear response, with a classical Monte Carlo", "program": "The DFT code and UppASD 6.0.2"}, "notes": ["These values belong to the calculated collinear order, which may well not be the real one, and another order would have others.", "The spins are turned slightly, with all the electrons free to relax, and the energy is mapped on E = −Σ J e·e over pairs of unit vectors, so a positive J favours parallel spins.", "The response leaves out the U with which the crystal was relaxed.", "The model leaves out anisotropy, which can hold a collinear order against a small gain.", "The Curie–Weiss temperature is much rougher than an ordering temperature, and can have the wrong sign where couplings compete.", "A coupling's neighbours are the number of such pairs that an atom of its first site has, on average.", "An element's sites are numbered as they come in the structure.", "The values leave out spin–orbit coupling.", "The remaining notes are on the crystal's structure and ground state.", "The magnetic orders were compared without spin–orbit coupling, which is strong on Ir, and can change which is lowest.", "r²SCAN+U can choose the wrong magnetic order, or give one to a crystal that really has none."], "caution": "Some of these results are doubtful; see the notes after them.", "structure": {"cell": {"a": 5.465, "c": 8.012}, "sites": [["Sr", "4i", 0, 0.5, 0.2353], ["Fe", "1a", 0, 0, 0], ["Fe", "1b", 0, 0, 0.5], ["Fe", "1c", 0.5, 0.5, 0], ["Ir", "1d", 0.5, 0.5, 0.5], ["O", "2g", 0, 0, 0.2491], ["O", "2h", 0.5, 0.5, 0.2609], ["O", "4j", 0.2504, 0.2654, 0], ["O", "4k", 0.2029, 0.69, 0.5]], "relaxed_in": "r²SCAN+U (U = 2.5 eV on Fe)", "starting_structure": "a guess, made by putting other elements into another crystal's structure, and relaxing or resizing it with learned potentials"}, "values": {"curie_temperature_K": null, "mean_field_temperature_K": null, "curie_weiss_temperature_K": -265, "model_keeps_the_order": false, "magnon_bandwidth_meV": null, "mean_spins_with_what_they_induce_μB": {"Fe1": 4.6, "Fe2": 4.67, "Fe3": 4.22, "Ir": 2.84}, "chief_couplings": [{"pair": "Fe1–Fe3", "distance_Å": 3.86, "neighbours": 4, "spins": "parallel", "J_meV": 18.1}, {"pair": "Fe2–Ir", "distance_Å": 3.86, "neighbours": 4, "spins": "opposed", "J_meV": -8.9}, {"pair": "Fe1–Fe2", "distance_Å": 4.01, "neighbours": 2, "spins": "opposed", "J_meV": -29.0}, {"pair": "Fe3–Ir", "distance_Å": 4.01, "neighbours": 2, "spins": "parallel", "J_meV": 15.4}, {"pair": "Fe1–Fe1", "distance_Å": 5.46, "neighbours": 4, "spins": "parallel", "J_meV": -6.9}, {"pair": "Fe1–Ir", "distance_Å": 5.57, "neighbours": 8, "spins": "parallel", "J_meV": -3.4}, {"pair": "Fe3–Fe3", "distance_Å": 8.01, "neighbours": 2, "spins": "parallel", "J_meV": -22.3}]}, "ground_state": {"method": "r²SCAN+U", "program": "dft", "energy_above_hull_meV_per_atom": 0, "magnetic_order": "ferrimagnetic"}, "notes_on_the_results": {"notes": ["In this calculation it is an insulator, with a gap of 0.24 eV. That is judged on a k-mesh, between whose points so narrow a gap may close. The moments on O2 (0.30 μB) and O3 (0.23 μB) count as induced, and not as spins. Induced moments are by Hirshfeld's partitioning.", "All of one atom's couplings add up to: Fe1 +42.3, Fe2 +54.7, Fe3 +57.1, Ir +28.6 meV. In such a sum each counts as positive where it favours this order. The model fades them out between 7 and 14 Å, and each sum is of the faded ones, though the chief couplings are given whole. Couplings that aren't listed change these sums markedly. In the model, parallel spins lie 54 meV per spin above this order, with the structure held.", "Cooled in UppASD, the model ends in a spiral or canted state, 12 meV per spin below this order. That gain is 34.2% of the cooled state's energy. In that state the Fe1–Fe3 pairs at 3.86 Å that are parallel in this order have a mean cosine of +0.30, and the Fe2–Fe2 pairs at 7.73 Å that are parallel in this order have a mean cosine of −1.00.", "In a classical Monte Carlo (UppASD) the cooled state orders at 218 K, against 384 K in mean field. Since that state isn't the collinear order that was calculated, neither of its temperatures is given as a value. Couplings from small turns may not hold so far from the calculated order, so they suggest only that turning some spins would lower it. In a ferrimagnet the Curie–Weiss temperature describes only the susceptibility far above the transition, and says little about the transition itself.", "The response is on a k-mesh of 108 points, with a smearing of 0.05 eV.", "With the same couplings, quantum spins that all had one S would have mean-field and Curie–Weiss temperatures (S + 1)/S times as large as these classical ones. But the model's moments differ in size, and if the real spins do too, no such factor holds.", "For Cr, Mn, Fe and Ni, r²SCAN's couplings are usually too strong (judging by Alaei et al., arXiv:2504.15764). Classical spins order too low, which partly hides that in the temperature.", "The remaining notes are on the crystal's structure and ground state.", "The crystal has moments on Ir, which has no U, and in our tests on such compounds the gap in r²SCAN+U was typically a third of HSE06's."]}, "run_times": {"this_property": ["r²SCAN single point (20 atoms, 64 k-points, spin-polarised, light settings): 34 s on 4 vCPUs (AMD EPYC).", "r²SCAN single point with exchange couplings (20 atoms, 108 k-points, spin-polarised): 7.3 min on 16 vCPUs (Intel Xeon).", "UppASD, classical Heisenberg Monte Carlo temperature scan with the model's ground state (4 spins and 372 couplings per cell, supercells of some thousands of spins): 3.9 min on 2 vCPUs (AMD EPYC).", "Together these used 2.1 vCPU-hours."]}}